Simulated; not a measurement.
{"formula": "ZrNi6Ga6", "space_group": "Immm", "property": "Bader charges", "method": {"name": "r²SCAN, with Bader's analysis of the density", "program": "our DFT code", "known_error": "In our tests on over 100 crystals, our DFT code's and VASP's mean charges of an element differed by 0.01 e in the median, and by about 0.3 e at most, in perchlorates, where our DFT code's match a calculation with all the electrons."}, "notes": ["Sites are numbered by element in the order of the structure's list, and are given only where an element's atoms differ by 0.05 e or more.", "A Bader charge is not an oxidation state: in a salt it's usually smaller, and in an alloy it also counts how the atoms share the space.", "Our own script averages the atoms' charges, and gives any maximum of the density on a bond between two like atoms of a non-metal or metalloid to those atoms.", "Electrons between the atoms, as in an electride, count as an atom's unless the density has a maximum there."], "caution": "The crystal's structure or ground state is in some doubt; see the notes after the results.", "structure": {"cell": {"a": 4.927, "b": 8.095, "c": 8.507}, "sites": [["Zr", "2a", 0, 0, 0], ["Ni", "4h", 0, 0.261, 0.5], ["Ni", "8k", 0.25, 0.25, 0.25], ["Ga", "4g", 0, 0.3388, 0], ["Ga", "4i", 0, 0, 0.3425], ["Ga", "4j", 0.5, 0, 0.1798]], "relaxed_in": "r²SCAN", "starting_structure": "a calculated one from the Alexandria database"}, "values": {"mean_charges_e": {"Zr": 1.58, "Ni": -0.37, "Ga": 0.11}, "charges_of_unlike_sites_e": {"Ga1": 0.06, "Ga2": 0.21, "Ga3": 0.06}, "mean_basin_volumes_Å3": {"Zr": 14.0, "Ni": 12.2, "Ga": 13.7}}, "ground_state": {"method": "r²SCAN", "program": "our DFT code", "energy_above_hull_meV_per_atom": 13, "magnetic_order": "ferromagnetic", "kind_of_order_is_decided_in_this_method": false}, "notes_on_the_results": {"notes": ["The remaining notes are on the crystal's structure and ground state.", "The magnetic order is undecided, since the lowest states are too close to rank with confidence. DFT often gives a metal weak moments that the real one lacks, so this one's may not be real."]}, "run_times": {"this_property": ["Our DFT code, r²SCAN single point with Bader charges (13 atoms, 540 k-points, spin-polarised): 58 s on 16 vCPUs (AMD EPYC)."]}}